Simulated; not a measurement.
{"material": "amorphous Hf₆₃Sc₃₂La₅ oxide", "family": "amorphous high-κ oxides", "design": {"base": "Hf", "second": "Sc", "second_percent": 32, "third": "La", "third_percent": 5, "fourth": null, "fourth_percent": 0, "nitrogen": 0}, "nominal_atomic_percent": {"Hf": 22.38, "La": 1.78, "O": 64.48, "Sc": 11.37}, "method": "One cell of this glass, which learned potentials quenched from the melt and DFT then relaxed. One cell's values scatter about the glass's. Springs kept the hot anions from pairing. So fast a quench leaves more disorder than a real glass has, and the composition may really crystallise or unmix. VASP then calculated the cells in r²SCAN+rVV10 at one k-point, without spin. A cell counts as relaxed if no force is over 0.15 eV/Å. A learned potential proposes how the ions follow a strain or a field, and directions in which it slides are pinned. That can leave one cell's modulus a fifth too high. The moduli are Voigt's averages, an upper bound. Neighbours are counted within 1.32 times the cation's usual distance to its three nearest anions, and their means are over the cations. The mean bond length averages each kind of bond's median. The formation energy is from the elements' crystals and molecules, whose runs had their own cutoff and k-meshes, with no correction. The electrons' responses are plain r²SCAN's. The spectrum is of independent electrons on a finer mesh, with the empty bands raised by HSE06's shift. Tauc's line is fitted where α is 30,000 to 200,000 per cm, and no gap is given where it ends well below the cells' lowest transitions. The index is at 633 nm, from ε∞ in a finite field, with that spectrum's dispersion.", "check_against_measurements": {"summary": "Against measurements on dense films and bulk glasses of oxides and oxynitrides, this method's mean error, and its root-mean-square error in a change, were: density 1% low and 5% (45 cases); Young's modulus 18% low and 21% (29 cases); index 1% high and 3% (34 cases); dielectric constant κ 3% low and 37% (76 cases); Tauc gap 13% low and 23% (31 cases, and 1 with no value). Over amorphous materials of all sorts, they were 1% high and 2% for 50 bond lengths, and 1% high and 13% for 53 coordination numbers. No formation energy or thermal conductivity was compared.", "properties": {"density": {"bar": "met", "least_change_taken_as_resolved": "12%"}, "Young's modulus": {"bar": "missed, with an error in a change of 21% (23% among films), against a bar of 11% and 64% for predicting no change", "least_change_taken_as_resolved": "26%"}, "refractive index": {"bar": "missed, with an error in a change of 4.1% among films, against a bar of 3.5% and 19% for predicting no change", "least_change_taken_as_resolved": "7%"}, "dielectric constant κ": {"bar": "missed, with an error in a change of 37% (45% among films), against a bar of 15% and 90% for predicting no change", "least_change_taken_as_resolved": "57%"}, "Tauc gap": {"bar": "missed, with an error in a change of 23%, against a bar of 9% and 39% for predicting no change", "least_change_taken_as_resolved": "26%"}, "mean bond length": {"bar": "missed, with an error in a change of 2.7% among films, against a bar of 2% and 22% for predicting no change", "least_change_taken_as_resolved": "4%"}, "mean coordination number": {"bar": "missed, with an error in a change of 13% (15% among films), against a bar of 10% and 69% for predicting no change", "least_change_taken_as_resolved": "17%"}}}, "atoms_in_the_cell": {"Hf": 23, "La": 2, "O": 67, "Sc": 12}, "density_g_per_cm3": 7.631, "youngs_modulus_gpa": 138.306, "mean_coordination": 6.189, "mean_bond_length_angstrom": 2.125, "formation_energy_ev_per_atom": -3.774, "static_dielectric_constant": 19.807, "refractive_index": 2.084, "tauc_gap_ev": 5.546, "bulk_modulus_gpa": 116.318, "shear_modulus_gpa": 53.12, "electronic_dielectric_constant": 4.213, "hse06_gap_between_levels_at_gamma_ev": 5.566, "failures": [], "structure_from_the_learned_potential": {"cubic_cell_side_angstrom": 10.933, "positions_angstrom": {"Hf": [[1.305, 1.542, 0.993], [10.126, 0.885, 6.555], [0.144, 8.242, 1.801], [4.481, 1.229, 10.661], [3.264, 9.177, 1.048], [2.042, 1.572, 7.965], [10.105, 5.384, 4.533], [6.401, 3.698, 8.794], [4.649, 0.55, 3.499], [7.91, 3.039, 0.702], [0.889, 8.896, 6.895], [6.607, 8.712, 10.787], [4.407, 9.643, 8.578], [9.736, 2.257, 3.579], [2.088, 2.59, 4.311], [3.642, 8.911, 5.143], [7.586, 0.767, 9.038], [1.427, 7.424, 9.838], [2.232, 5.807, 6.185], [9.259, 8.486, 4.76], [8.969, 5.933, 10.428], [4.62, 3.476, 6.021], [3.426, 4.353, 9.279]], "La": [[6.852, 6.979, 7.008], [1.388, 5.061, 1.581]], "O": [[2.924, 0.269, 0.73], [6.514, 10.783, 3.811], [0.488, 4.923, 6.013], [10.344, 9.723, 0.56], [6.093, 2.134, 5.787], [5.864, 8.23, 8.794], [9.853, 9.424, 3.081], [6.308, 4.608, 7.026], [6.031, 6.706, 2.698], [8.856, 4.708, 1.378], [10.644, 6.967, 0.173], [10.435, 7.425, 5.995], [3.682, 3.054, 0.032], [8.848, 5.157, 6.284], [4.86, 7.931, 0.682], [3.152, 8.861, 7.139], [4.631, 10.628, 5.508], [5.278, 5.088, 9.843], [7.794, 2.44, 7.835], [5.865, 4.683, 4.527], [0.087, 6.632, 3.113], [8.7, 1.573, 5.255], [8.617, 6.794, 8.575], [1.96, 7.589, 0.979], [10.43, 4.974, 9.273], [10.884, 0.991, 2.334], [4.614, 2.903, 8.218], [9.131, 10.89, 8.029], [5.107, 1.384, 1.703], [5.298, 7.687, 5.071], [7.333, 9.194, 1.75], [4.272, 2.499, 4.005], [1.36, 6.891, 7.752], [0.234, 3.787, 3.596], [5.171, 10.217, 10.519], [2.554, 0.652, 3.778], [2.831, 2.283, 6.257], [3.511, 0.545, 8.91], [3.662, 5.102, 7.32], [0.421, 3.264, 0.502], [8.027, 10.191, 10.385], [6.148, 10.806, 7.905], [7.555, 9.03, 5.53], [6.392, 2.05, 10.246], [0.789, 1.018, 9.987], [8.632, 3.937, 4.048], [10.343, 9.977, 5.651], [3.055, 4.45, 4.819], [4.289, 9.395, 3.017], [0.335, 1.501, 4.851], [7.952, 4.234, 9.96], [2.901, 8.825, 9.879], [1.579, 9.538, 2.311], [7.264, 6.832, 0.139], [1.678, 9.213, 5.042], [1.812, 3.261, 8.954], [2.865, 6.991, 4.756], [9.062, 1.753, 10.359], [6.288, 4.081, 1.567], [2.33, 2.876, 2.269], [8.485, 6.717, 4.037], [0.17, 8.791, 8.863], [3.827, 5.299, 2.049], [10.908, 2.313, 7.609], [2.323, 5.687, 10.23], [8.381, 1.665, 2.155], [0.985, 10.873, 7.386]], "Sc": [[10.192, 5.919, 7.552], [7.341, 5.232, 3.028], [4.496, 6.016, 3.901], [4.399, 3.306, 2.07], [6.306, 8.713, 3.441], [6.581, 0.162, 5.841], [0.811, 10.573, 3.867], [5.381, 6.004, 0.779], [7.695, 3.425, 5.928], [10.375, 10.463, 9.654], [10.678, 2.981, 9.541], [8.767, 10.58, 1.495]]}}, "structure_relaxed_by_dft": {"cubic_cell_side_angstrom": 10.926, "positions_angstrom": {"Hf": [[1.311, 1.562, 0.983], [10.099, 0.906, 6.541], [0.146, 8.26, 1.794], [4.489, 1.216, 10.653], [3.267, 9.186, 1.031], [2.012, 1.563, 7.991], [10.108, 5.41, 4.522], [6.433, 3.68, 8.783], [4.659, 0.554, 3.523], [7.902, 3.021, 0.696], [0.881, 8.898, 6.879], [6.578, 8.692, 10.777], [4.37, 9.629, 8.576], [9.746, 2.277, 3.567], [2.09, 2.595, 4.324], [3.626, 8.91, 5.121], [7.596, 0.754, 9.023], [1.407, 7.409, 9.832], [2.231, 5.794, 6.199], [9.248, 8.506, 4.755], [8.963, 5.919, 10.435], [4.606, 3.442, 6.047], [3.445, 4.34, 9.281]], "La": [[6.839, 6.982, 7.002], [1.404, 5.074, 1.581]], "O": [[2.919, 0.288, 0.73], [6.526, 10.765, 3.825], [0.477, 4.932, 6.012], [10.337, 9.732, 0.537], [6.08, 2.11, 5.787], [5.826, 8.215, 8.798], [9.836, 9.432, 3.061], [6.304, 4.597, 7.024], [6.015, 6.695, 2.711], [8.844, 4.706, 1.367], [10.627, 6.966, 0.188], [10.41, 7.429, 5.986], [3.671, 3.032, 0.035], [8.82, 5.183, 6.261], [4.84, 7.903, 0.698], [3.122, 8.881, 7.123], [4.64, 10.612, 5.517], [5.317, 5.037, 9.859], [7.795, 2.409, 7.794], [5.909, 4.656, 4.534], [0.098, 6.648, 3.109], [8.691, 1.599, 5.226], [8.594, 6.776, 8.582], [1.947, 7.602, 0.963], [10.481, 5.029, 9.271], [10.895, 1.008, 2.335], [4.641, 2.888, 8.222], [9.117, 10.856, 8.002], [5.102, 1.366, 1.707], [5.293, 7.685, 5.079], [7.312, 9.182, 1.743], [4.275, 2.504, 4.011], [1.362, 6.9, 7.734], [0.257, 3.808, 3.601], [5.108, 10.172, 10.554], [2.568, 0.644, 3.818], [2.816, 2.281, 6.276], [3.509, 0.551, 8.909], [3.668, 5.091, 7.333], [0.414, 3.28, 0.49], [7.983, 10.169, 10.377], [6.125, 10.792, 7.931], [7.546, 9.023, 5.545], [6.409, 2.044, 10.249], [0.812, 1.041, 9.957], [8.644, 3.959, 4.029], [10.333, 9.994, 5.631], [3.067, 4.442, 4.838], [4.288, 9.397, 3.023], [0.334, 1.516, 4.856], [8.054, 4.17, 9.911], [2.876, 8.826, 9.868], [1.584, 9.556, 2.297], [7.252, 6.811, 0.146], [1.657, 9.177, 5.014], [1.81, 3.28, 8.943], [2.882, 6.975, 4.777], [9.076, 1.692, 10.354], [6.294, 4.069, 1.56], [2.33, 2.86, 2.276], [8.483, 6.742, 4.01], [0.162, 8.779, 8.848], [3.83, 5.277, 2.072], [10.882, 2.319, 7.623], [2.374, 5.704, 10.222], [8.388, 1.675, 2.147], [0.952, 10.873, 7.385]], "Sc": [[10.172, 5.935, 7.538], [7.355, 5.243, 3.007], [4.509, 5.985, 3.931], [4.403, 3.286, 2.073], [6.301, 8.696, 3.439], [6.585, 0.147, 5.862], [0.813, 10.577, 3.864], [5.363, 5.988, 0.784], [7.66, 3.45, 5.867], [10.384, 10.473, 9.624], [10.646, 3.016, 9.527], [8.748, 10.575, 1.475]]}}, "run_times": ["melt and quench on the learned potential PET-MAD-S 1.6 (with VASP's single points, to correct its pressure), 6 runs (96 to 104 atoms): 6,813 to 11,972 s each on 4 vCPUs (AMD EPYC).", "r²SCAN+rVV10 relaxation in VASP, 6 runs (96 to 104 atoms): 769 to 1,343 s each on 16 vCPUs (AMD EPYC, Intel Xeon).", "r²SCAN response to a field in VASP, 4 runs (99 to 104 atoms): 1,399 to 4,602 s each on 16 vCPUs (AMD EPYC, Intel Xeon).", "r²SCAN+rVV10 force constants in VASP, 4 runs (99 to 104 atoms): 1,242 to 1,693 s each on 16 vCPUs (AMD EPYC).", "r²SCAN+rVV10 elastic constants in VASP, 5 runs (96 to 104 atoms): 1,011 to 1,949 s each on 16 vCPUs (AMD EPYC, Intel Xeon).", "HSE06 levels in VASP, 4 runs (99 to 104 atoms): 434 to 542 s each on 16 vCPUs (AMD EPYC).", "r²SCAN optical spectrum in VASP, 4 runs (99 to 104 atoms): 673 to 1,267 s each on 16 vCPUs (AMD EPYC, Intel Xeon).", "r²SCAN+rVV10 elastic constants in VASP, with no result: 2,021 s on 16 vCPUs (AMD EPYC)."]}